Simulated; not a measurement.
{"formula": "Zr4ON3F5", "space_group": "P2_1/c", "property": "Bader charges", "method": {"name": "r²SCAN, with Bader's analysis of the density", "program": "our DFT code", "known_error": "In our tests on over 100 crystals, our DFT code's and VASP's mean charges of an element differed by 0.01 e in the median, and by about 0.3 e at most, in perchlorates, where our DFT code's match a calculation with all the electrons."}, "notes": ["Sites are numbered by element in the order of the structure's list, and are given only where an element's atoms differ by 0.05 e or more.", "A Bader charge is not an oxidation state: in a salt it's usually smaller, and in an alloy it also counts how the atoms share the space.", "Our own script averages the atoms' charges, and gives any maximum of the density on a bond between two like atoms of a non-metal or metalloid to those atoms.", "The remaining notes are on the crystal's structure and ground state.", "The gap in r²SCAN is typically 20 to 30% too narrow, by our tests."], "structure": {"cell": {"a": 5.148, "b": 5.37, "c": 21.549, "beta": 90.31}, "sites": [["Zr", "4e", 0.1867, 0.2099, 0.1279], ["Zr", "4e", 0.1903, 0.7338, 0.75], ["Zr", "4e", 0.1982, 0.733, 0.5007], ["Zr", "4e", 0.1989, 0.2169, 0.3717], ["O", "4e", 0.0154, 0.0372, 0.5601], ["N", "4e", 0.0295, 0.0373, 0.938], ["N", "4e", 0.0408, 0.0049, 0.6856], ["N", "4e", 0.0435, 0.0056, 0.8123], ["F", "4e", 0.424, 0.1216, 0.2515], ["F", "4e", 0.4313, 0.6277, 0.6514], ["F", "4e", 0.4355, 0.6388, 0.8506], ["F", "4e", 0.452, 0.1182, 0.0477], ["F", "4e", 0.4755, 0.1215, 0.4488]], "relaxed_in": "r²SCAN", "starting_structure": "a calculated one from the Materials Project"}, "values": {"mean_charges_e": {"Zr": 2.58, "O": -1.35, "N": -1.65, "F": -0.8}, "charges_of_unlike_sites_e": {"Zr1": 2.58, "Zr2": 2.55, "Zr3": 2.62, "Zr4": 2.58}, "mean_basin_volumes_Å3": {"Zr": 10.3, "O": 12.2, "N": 12.9, "F": 11.4}}, "ground_state": {"method": "r²SCAN", "program": "our DFT code", "energy_above_hull_meV_per_atom": 0, "magnetic_order": "none"}, "run_times": {"this_property": ["Our DFT code, r²SCAN single point with Bader charges (52 atoms, 64 k-points): 36 s on 16 vCPUs (AMD EPYC)."]}}